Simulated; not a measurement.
{"formula": "La2Pt4InSn", "space_group": "P-3m1", "property": "plasma frequency and Fermi velocity", "method": {"name": "r²SCAN", "program": "The DFT code and BoltzTraP2 26.3.1", "known_error": "In our tests on 28 metals, its plasma frequencies missed the measured ones by 13% in the median and were mostly too high, most of all in the magnets Fe and FeSn, at 1.7 and 2.6 times the measured."}, "notes": ["BoltzTraP2 interpolated the bands from 396 irreducible k-points. The sums over the Fermi surface are at 300 K, without spin–orbit coupling. The plasma frequency is Drude's, unscreened. All electrons are taken to have one mean free path λ, which isn't calculated. Correlations that make electrons heavier are left out."], "structure": {"cell": {"a": 4.617, "c": 9.564}, "sites": [["La", "2d", "1/3", "2/3", 0.249], ["Pt", "2d", "1/3", "2/3", 0.5796], ["Pt", "2d", "1/3", "2/3", 0.9194], ["In", "1a", 0, 0, 0], ["Sn", "1b", 0, 0, 0.5]], "relaxed_in": "r²SCAN", "starting_structure": "a calculated one from the Open Quantum Materials Database"}, "values": {"plasma_frequency_eV": 4.66, "rms_fermi_velocity_1e5_m_per_s": 5.96, "resistivity_times_mean_free_path_1e-16_ohm_m2": 14.9, "lowest_plasma_frequency_eV": 3.8, "highest_plasma_frequency_eV": 5.03, "resistivity_times_mean_free_path_along_best_axis_1e-16_ohm_m2": 13.1, "resistivity_times_mean_free_path_along_worst_axis_1e-16_ohm_m2": 20.5}, "ground_state": {"method": "r²SCAN", "program": "dft", "energy_above_hull_meV_per_atom": 32, "magnetic_order": "none"}, "notes_on_the_results": {"notes": ["The plasma frequency is 5.03 eV in the ab plane and 3.80 along c, with a root mean square of 4.66. On their own k-mesh, these sums have 0.51 states per eV and atom at the Fermi level.", "The resistivity times λ is 13.1 × 10⁻¹⁶ Ω m² in the ab plane and 20.5 along c, with a harmonic mean of 14.9."]}, "run_times": {"this_property": ["r²SCAN single point with band energies (8 atoms, 300 k-points, bands at 58 k-points): 15 s on 4 vCPUs (AMD EPYC).", "r²SCAN single point with band energies, 4 runs (8 atoms, 300 k-points): from 9 s (bands at 144 k-points) to 16 s (bands at 320 k-points) on 16 vCPUs (AMD EPYC), summing to 52 s.", "BoltzTraP2, band interpolation and Boltzmann transport, 3 runs (8 atoms, 6 bands): from 7 s (58 irreducible k-points) to 9 s (396 irreducible k-points) on 4 vCPUs (AMD EPYC), summing to 24 s.", "Together these used 16 vCPU-minutes."]}}